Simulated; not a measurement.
{"formula": "InAlP2", "space_group": "P-4m2", "property": "a dopant's or impurity's charge states, levels and formation energy", "of": {"defect": "interstitial C"}, "series": ["Guests between the atoms in InAlP2 (P-4m2)", "C between the atoms in different crystals"], "results": {"r²SCAN": {"method": {"name": "r²SCAN supercell at one k-point, searched from several starting structures in PBEsol, corrected for its size, and set against HSE06's band edges, with the energies of the states that are stable or nearly so from a larger supercell of 96 atoms", "program": "VASP 6.6.1 for the supercells and the alignment of the band edges, and our DFT code for the host's permittivities, gap in HSE06 and competing phases, with our own scripts for the search, the relaxations and the size correction", "known_error": "As it's run here, against 10 measured levels of interstitials (all in Si or Ge), this method was 0.08 eV off on average, or 7% of the gap (18% at worst), where guessing mid-gap is 27% off. Any that it didn't find in the gap (2) count as at its edge. That passed our mark. The tests of the method as it's run here weren't blind: the calculation, and our rules for which values count, were refined after results on those cases had been seen, though nothing was fitted to them. Formation energies were checked only for 8 interstitial 3d metals in Si, and were 0.43 eV (16%) from measured ones on average, and mostly too low.", "formation_energies": "They are VASP's, all raised by 0.07 eV, which is our DFT code's difference from it on single points at a charge of 0, each with its own elements. That is because VASP's PAW files here are lighter."}, "values": {"host_band_gap_in_HSE06_eV": 2.27, "stable_charges": [2, 1, 0, -1], "transition_levels": [{"charges": "+2/+1", "above_valence_band_eV": 0.18, "below_conduction_band_eV": 2.08}, {"charges": "+1/0", "above_valence_band_eV": 1.05}, {"charges": "0/-1", "above_valence_band_eV": 1.45, "below_conduction_band_eV": 0.82}], "formation_energy_with_fermi_level_at_valence_band_top_eV": {"+3": 3.72, "+2": 3.02, "+1": 3.2, "0": 4.26, "-1": 5.71, "-2": 8.09}, "formation_energy_with_fermi_level_in_mid_gap_eV": 4.26, "growth_for_these_energies": {"favours_the_defect": "most", "chemical_potentials_from_elements_at_0_K_eV": {"C": 0.0}, "in_equilibrium_with": ["elemental C"]}, "unpaired_electrons": {"+2": 0, "+1": 1, "0": null, "-1": 1}}, "bader_charges": {"method": "Bader's partition of r²SCAN's density in our DFT code, on VASP's structures and spins, in units of e. They are usually much smaller than formal charges.", "by_the_cell's_charge": {"+2": {"guest": -2.0, "nearest_neighbours": [{"element": "Al", "count": 1, "mean_charge": 2.22, "in_the_perfect_crystal": 2.2}, {"element": "P", "count": 2, "mean_charge": -0.13, "in_the_perfect_crystal": -1.58}]}, "+1": {"guest": -2.04, "nearest_neighbours": [{"element": "Al", "count": 1, "mean_charge": 2.22, "in_the_perfect_crystal": 2.2}, {"element": "P", "count": 2, "mean_charge": -0.27, "in_the_perfect_crystal": -1.58}]}, "0": {"guest": -2.15, "nearest_neighbours": [{"element": "Al", "count": 2, "mean_charge": 2.27, "in_the_perfect_crystal": 2.2}, {"element": "P", "count": 1, "mean_charge": 0.25, "in_the_perfect_crystal": -1.59}]}, "−1": {"guest": -2.08, "nearest_neighbours": [{"element": "Al", "count": 2, "mean_charge": 2.27, "in_the_perfect_crystal": 2.2}, {"element": "P", "count": 1, "mean_charge": -0.21, "in_the_perfect_crystal": -1.58}]}}}, "second_code": {"method": "Our DFT code repeated the stable states in r²SCAN as single points on VASP's structures and spins, with its own PAW files and its own energies of the elements. It then searched each for a lower electronic state, with the spin free and the atoms held. The structures, the band edges, any change in a larger supercell and any hydrogen-like estimate are taken from the first calculation, so those aren't checked.", "levels_above_valence_band": {"(+2/+1)": {"VASP_eV": 0.18, "dft_eV": 0.2, "difference_as_percent_of_the_gap": 0.8}, "(+1/0)": {"VASP_eV": 1.05, "dft_eV": 1.06, "difference_as_percent_of_the_gap": 0.4}, "(0/−1)": {"VASP_eV": 1.45, "dft_eV": 1.43, "difference_as_percent_of_the_gap": -0.8}}, "formation_energy_from_the_elements_in_mid_gap": {"VASP_eV": 4.19, "dft_eV": 4.26, "difference_as_percent": 1.6}, "search_by_charge": {"+2": "It found no state more than 0.05 eV lower.", "+1": "It found no state more than 0.05 eV lower.", "0": "It found no state more than 0.05 eV lower.", "−1": "It found no state more than 0.05 eV lower."}}, "g0w0": {"method": "Our DFT code ran G₀W₀ from r²SCAN, without spin–orbit coupling, on the host's own cell, with a k-mesh of 4×4×3, and on the defect's closed shells, with the supercell's 48 sites and one k-point. A closed shell's quasiparticle gives the level with the atoms held, and our own code corrects that for the cell's size, taking its charge as a point. VASP's energy of the relaxation that follows is added where an electron leaves, and subtracted where one arrives. A level that takes several electrons at once is the mean of its steps. These levels weren't converged in the cell's size or checked against measurements, and a d or f level can depend strongly on the functional from which G₀W₀ starts.", "host's_gap_eV": 2.49, "levels": {"(+2/+1)": {"r²SCAN's_level_as_percent_of_HSE06's_gap": 8, "G₀W₀'s_level_above_its_valence_band_eV": 0.31, "as_percent_of_its_gap": 12, "steps": [{"from_charge": 2, "to_charge": 1, "G₀W₀'s_level_with_the_atoms_held_eV": 0.44, "r²SCAN's_relaxation_energy_eV": 0.19, "change_in_a_larger_supercell_eV": 0.06}]}}}}, "HSE06": {"method": {"name": "HSE06 supercell at one k-point, with the atoms relaxed from where r²SCAN left them after a search in PBEsol, and also from where the other hybrid did, and corrected for its size, with r²SCAN's changes of energy in a larger supercell of 96 atoms", "program": "Our DFT code, after the semilocal runs in VASP 6.6.1, with our own scripts for the search, the relaxations and the size correction", "known_error": "As it's run here, against 9 measured levels of interstitials (all in Si or Ge), this method was 0.13 eV off on average, or 12% of the gap (28% at worst), where guessing mid-gap is 26% off. Any that it didn't find in the gap (2) count as at its edge. That missed our pass mark, since it lacked over a fifth of the levels. It gave no value for 1 more. The tests of the method as it's run here weren't blind: the calculation, and our rules for which values count, were refined after results on those cases had been seen, though nothing was fitted to them."}, "values": {"host_band_gap_eV": 2.27, "stable_charges": [2, 1, 0, -1], "transition_levels": [{"charges": "+2/+1", "above_valence_band_eV": 0.12, "below_conduction_band_eV": 2.14}, {"charges": "+1/0", "below_conduction_band_eV": 1.11}, {"charges": "0/-1", "above_valence_band_eV": 1.4, "below_conduction_band_eV": 0.86}]}}, "DD-RSH-CAM": {"method": {"name": "DD-RSH-CAM supercell at one k-point, with the atoms relaxed from where r²SCAN left them after a search in PBEsol, and corrected for its size, with r²SCAN's changes of energy in a larger supercell of 96 atoms", "program": "Our DFT code, after the semilocal runs in VASP 6.6.1, with our own scripts for the search, the relaxations and the size correction", "known_error": "As it's run here, against 9 measured levels of interstitials (all in Si or Ge), this method was 0.23 eV off on average, or 20% of the gap (54% at worst), and mostly too high, where guessing mid-gap is 26% off. Any that it didn't find in the gap (2) count as at its edge. That missed our pass mark, since it lacked over a fifth of the levels. It gave no value for 1 more. The tests of the method as it's run here weren't blind: the calculation, and our rules for which values count, were refined after results on those cases had been seen, though nothing was fitted to them."}, "values": {"host_band_gap_eV": 2.38, "stable_charges": [2, 1, 0, -1, -2], "transition_levels": [{"charges": "+2/+1", "above_valence_band_eV": 0.2, "below_conduction_band_eV": 2.17}, {"charges": "+1/0"}, {"charges": "0/-1", "above_valence_band_eV": 1.53, "below_conduction_band_eV": 0.85}, {"charges": "-1/-2", "above_valence_band_eV": 2.34, "below_conduction_band_eV": 0.04}], "capture_of_a_carrier": {"charge_before": 0, "captures": "hole", "relaxation_energy_eV": 1.01, "mean_phonon_energy_meV": null, "huang_rhys_factor": null, "classical_barrier_to_nonradiative_capture_eV": null, "emission_peak_if_radiative_eV": null, "emission_width_at_300_K_eV": null}}}}, "formation_energy_from_the_elements_in_mid_gap": {"about": "The guest comes from its element at 0 K, and any atom that it replaces returns to its own, so no compound limits their chemical potentials. The Fermi level is in the middle of HSE06's gap, and each method has its own lowest charge there. The elements have r²SCAN's structures and magnetic orders in each method, but for weak moments and moves worth under 0.05 eV, and any change that r²SCAN found in a larger supercell is added in each. Unless it's noted otherwise, the r²SCAN and rev-vdW-DF2 values are VASP's, shifted by our DFT code's difference from it on single points in r²SCAN. The HSE06 value comes from the same code and supercells as its levels, with no dispersion forces. The rev-vdW-DF2 value comes from single points in VASP on r²SCAN's structures and spins, at each charge within 0.5 eV of the lowest in r²SCAN. HSE06's and rev-vdW-DF2's formation energies haven't been checked against measurements. The charge in mid-gap is 0 in r²SCAN, +1 in HSE06, +1 in rev-vdW-DF2.", "r²SCAN": {"program": "VASP, shifted towards our DFT code", "charge": 0, "energy_eV": 4.26}, "HSE06": {"program": "our DFT code", "charge": 1, "energy_eV": 4.45, "by_charge_with_fermi_level_at_valence_band_top_eV": {"+2": 3.2, "+1": 3.32, "0": 4.47, "−1": 5.88}}, "rev-vdW-DF2": {"program": "VASP, shifted towards our DFT code", "charge": 1, "energy_eV": 4.29}, "agreement": {"on_the_sign": "they agree", "spread_eV": 0.19, "spread_as_percent_of_the_mean_size": 4}}, "explaining_quantities": {"about": "These are for the first supercell, and the charges that came out stable, except those whose energy is only an estimate. Each functional relaxes from the last one's structure, and stops once it's predicted to gain under 8 meV more (16 in r²SCAN, after its first step), so distances may be a few hundredths of an Å off its own minimum, or still the last one's. One k-point can split bonds that should be equal, by as much as 6% for a soft centre in a narrow gap, and so a splitting of that size doesn't show a real distortion. A guest's move off its site may be false too. Orbitals are Kohn–Sham ones at the supercell's one k-point, which misses the band edges, and count from that functional's own valence-band top with no correction for the cell's charge, so they aren't transition levels. The nearest atoms needn't all be bonded.", "host_band_edges_on_r²SCAN's_structure_with_the_mean_potentials_aligned": {"r²SCAN": {"valence_band_top_eV": 0.0, "conduction_band_bottom_eV": 1.92}, "HSE06": {"valence_band_top_eV": -0.27, "conduction_band_bottom_eV": 2.0}}, "host_static_permittivity_in_r²SCAN_principal_values": [10.9, 10.9, 11.0], "r²SCAN": {"moments_and_shares": "within VASP's atomic spheres", "by_charge": {"+2": {"nearest_atoms_Å": {"P": [1.75, 1.77, 3.43], "Al": [1.91]}, "largest_move_of_a_host_atom_Å": 0.87, "the_cell's_moment_μB": 0, "highest_filled_orbital": {"eV": -0.22, "percent_on_the_guest": 8}, "lowest_empty_orbital": {"eV": 0.46, "percent_on_the_guest": 36}}, "+1": {"nearest_atoms_Å": {"P": [1.78, 1.79], "Al": [1.89, 3.44]}, "largest_move_of_a_host_atom_Å": 0.83, "the_cell's_moment_μB": 1, "moment_on_the_guest_μB": 0.32, "highest_filled_orbital": {"eV": 0.16, "percent_on_the_guest": 30}, "lowest_empty_orbital": {"eV": 1.28, "percent_on_the_guest": 40}}, "0": {"is_settled": false, "nearest_atoms_Å": {"P": [1.71, 3.36], "Al": [1.94, 2.0]}, "largest_move_of_a_host_atom_Å": 0.87, "the_cell's_moment_μB": 2, "moment_on_the_guest_μB": 0.45, "highest_filled_orbital": {"eV": 0.42, "percent_on_the_guest": 34}, "lowest_empty_orbital": {"eV": 1.36, "percent_on_the_guest": 17}}, "-1": {"nearest_atoms_Å": {"P": [1.78, 3.29], "Al": [1.91, 1.99]}, "largest_move_of_a_host_atom_Å": 0.88, "the_cell's_moment_μB": 1, "moment_on_the_guest_μB": 0.34, "highest_filled_orbital": {"eV": 0.79, "percent_on_the_guest": 24}, "lowest_empty_orbital": {"eV": 2.08, "percent_on_the_guest": 37}}}}, "HSE06": {"moments_and_shares": "Hirshfeld's and Voronoi's, in our DFT code", "by_charge": {"+2": {"nearest_atoms_Å": {"P": [1.75, 1.77, 3.44], "Al": [1.91]}, "largest_move_of_a_host_atom_Å": 0.87, "the_cell's_moment_μB": 0, "highest_filled_orbital": {"eV": -0.26, "percent_on_the_guest": 6}, "lowest_empty_orbital": {"eV": 0.88, "percent_on_the_guest": 31}}, "+1": {"nearest_atoms_Å": {"P": [1.78, 1.79], "Al": [1.89, 3.44]}, "largest_move_of_a_host_atom_Å": 0.84, "the_cell's_moment_μB": 1, "moment_on_the_guest_μB": 0.45, "highest_filled_orbital": {"eV": 0.15, "percent_on_the_guest": 26}, "lowest_empty_orbital": {"eV": 1.65, "percent_on_the_guest": 36}}, "0": {"nearest_atoms_Å": {"P": [1.7, 3.37], "Al": [1.95, 2.01]}, "largest_move_of_a_host_atom_Å": 0.87, "the_cell's_moment_μB": 2, "moment_on_the_guest_μB": 0.66, "highest_filled_orbital": {"eV": 0.4, "percent_on_the_guest": 31}, "lowest_empty_orbital": {"eV": 1.83, "percent_on_the_guest": 13}}, "-1": {"nearest_atoms_Å": {"P": [1.77, 3.29], "Al": [1.91, 1.98]}, "largest_move_of_a_host_atom_Å": 0.86, "the_cell's_moment_μB": 1, "moment_on_the_guest_μB": 0.52, "highest_filled_orbital": {"eV": 0.74, "percent_on_the_guest": 20}, "lowest_empty_orbital": {"eV": 2.51, "percent_on_the_guest": 36}}}}, "DD-RSH-CAM": {"moments_and_shares": "Hirshfeld's and Voronoi's, in our DFT code", "by_charge": {"+2": {"nearest_atoms_Å": {"P": [1.74, 1.77, 3.43], "Al": [1.91]}, "largest_move_of_a_host_atom_Å": 0.88, "the_cell's_moment_μB": 0, "highest_filled_orbital": {"eV": -0.26, "percent_on_the_guest": 6}, "lowest_empty_orbital": {"eV": 1.07, "percent_on_the_guest": 31}}, "+1": {"nearest_atoms_Å": {"P": [1.78, 1.78], "Al": [1.89, 3.44]}, "largest_move_of_a_host_atom_Å": 0.85, "the_cell's_moment_μB": 1, "moment_on_the_guest_μB": 0.46, "highest_filled_orbital": {"eV": 0.12, "percent_on_the_guest": 24}, "lowest_empty_orbital": {"eV": 1.85, "percent_on_the_guest": 34}}, "0": {"nearest_atoms_Å": {"P": [1.71], "Al": [2.02], "In": [2.27, 2.28]}, "largest_move_of_a_host_atom_Å": 1.23, "the_cell's_moment_μB": 0, "highest_filled_orbital": {"eV": 0.18, "percent_on_the_guest": 12}, "lowest_empty_orbital": {"eV": 1.97, "percent_on_the_guest": 10}}, "-1": {"nearest_atoms_Å": {"P": [1.77, 3.29], "Al": [1.9, 1.98]}, "largest_move_of_a_host_atom_Å": 0.86, "the_cell's_moment_μB": 1, "moment_on_the_guest_μB": 0.53, "highest_filled_orbital": {"eV": 0.74, "percent_on_the_guest": 19}, "lowest_empty_orbital": {"eV": 2.7, "percent_on_the_guest": 25}}, "-2": {"nearest_atoms_Å": {"P": [1.83], "Al": [1.97], "In": [2.16, 2.19]}, "largest_move_of_a_host_atom_Å": 1.27, "the_cell's_moment_μB": 0, "highest_filled_orbital": {"eV": 1.3, "percent_on_the_guest": 10}, "lowest_empty_orbital": {"eV": 2.8, "percent_on_the_guest": 1}}}}}, "structure": {"host": {"relaxed_in": "r²SCAN", "relaxed_by": "our DFT code", "cell": {"a": 4.016, "c": 5.694}, "sites": [["In", "1a", 0, 0, 0], ["Al", "1c", 0.5, 0.5, 0.5], ["P", "2g", 0, 0.5, 0.2724]], "starting_structure": "a calculated one, made by putting other elements into a structure from the Materials Project or the Crystallography Open Database and relaxing it with the learned potential PET-OMat"}, "defect_in_r²SCAN": {"supercell_vectors_Å": [[-4.016, -8.033, -5.694], [4.016, -8.033, 5.694], [-8.033, 4.016, 5.694]], "the_16_nearest_atoms_from_the_guest_by_charge_Å": {"+2": [["P", -0.42, -1.33, 1.05], ["P", 1.27, 0.42, -1.16], ["Al", -1.26, 1.43, -0.1], ["P", -2.97, 0.86, -1.5], ["Al", -0.62, -3.39, -0.22], ["P", -0.78, 3.08, 1.38], ["In", 1.51, -1.26, 2.87], ["Al", 3.43, 0.67, 0.06], ["In", 1.31, -1.46, -2.99], ["P", 3.4, -1.36, 1.24], ["In", -2.59, -1.19, 2.62], ["P", 1.39, -3.4, -1.41], ["In", 1.18, 2.65, -2.75], ["In", 1.32, 2.75, 2.8], ["In", -2.72, -1.23, -2.94], ["P", -2.68, -3.23, -1.38]], "+1": [["P", -0.44, -1.33, 1.1], ["P", 1.31, 0.42, -1.13], ["Al", -1.34, 1.33, -0.02], ["Al", 3.37, 0.68, 0.09], ["Al", -0.69, -3.36, -0.14], ["In", 1.39, -1.3, 2.88], ["P", -0.85, 3.03, 1.42], ["P", -3.05, 0.83, -1.44], ["In", 1.27, -1.42, -2.91], ["P", 3.36, -1.35, 1.3], ["P", 1.34, -3.39, -1.35], ["In", 1.16, 2.6, -2.68], ["In", -2.62, -1.19, 2.65], ["In", 1.25, 2.71, 2.84], ["In", -2.76, -1.25, -2.88], ["P", 3.26, 2.71, 1.31]], "0, not settled": [["P", -0.5, -0.01, -1.63], ["Al", 1.84, 0.0, 0.62], ["Al", -1.91, 0.0, 0.6], ["P", 1.97, -2.06, 1.77], ["P", 1.97, 2.06, 1.78], ["P", -2.08, -2.06, 1.78], ["P", -2.09, 2.05, 1.8], ["In", -0.11, 2.2, -2.74], ["In", -0.11, -2.24, -2.74], ["In", -0.05, -2.04, 3.29], ["In", -0.05, 2.05, 3.29], ["P", 3.83, 0.01, -0.81], ["P", -3.93, -0.03, -0.84], ["P", -0.08, 3.93, -0.92], ["P", -0.11, -3.95, -0.91], ["Al", 1.94, 3.94, 0.33]], "-1": [["P", -0.06, 0.76, 1.61], ["Al", -0.03, -1.84, -0.51], ["Al", -0.01, 1.93, -0.46], ["P", 2.06, -1.94, -1.68], ["P", -2.07, -1.97, -1.73], ["P", 2.05, 2.15, -1.66], ["P", -2.06, 2.16, -1.67], ["In", 2.05, 0.18, 2.77], ["In", -2.13, 0.13, 2.78], ["In", 2.03, 0.11, -3.14], ["In", -2.05, 0.11, -3.14], ["P", 0.0, -3.75, 0.98], ["P", 3.92, 0.16, 1.04], ["P", -3.95, 0.09, 0.97], ["P", 0.0, 4.11, 0.85], ["Al", 3.95, -1.84, -0.25]]}}}, "notes": {"on all the methods": ["Charges from +4 to −2 were calculated, in a supercell of 48 atoms whose images lie 10.6 Å apart. There, at one mean-value k-point, away from Γ, VASP relaxed 219 defect structures with PBEsol, and then, with r²SCAN, the best at each charge that the defect held. A relaxation stops, often at its first step in the second functional, once it is predicted to gain under 4 meV more in the first or 8 meV in the second (16 after its first step), and that gain is counted. One that runs out of steps may have up to 50 meV left. The size correction (after Kumagai and Oba) uses a static permittivity of 10.9 to 11.0 by axis. Of the structures in PBEsol, 132 began from random places, at charges of +3, +2, +1, 0, −1 and −2, and seven of these came to no usable end. An earlier best structure at each such charge was also relaxed further in PBEsol, towards a tolerance of 0.2 meV. Where PBEsol left other forms near the best there, the lowest few were relaxed in r²SCAN too. Last, nine in PBEsol began from the best structure of a nearby charge. That stage, with its finds carried to nearby charges, lowered the first supercell's own state by 0.15 eV at +3, 0.12 eV at +2, 0.10 eV at +1 and 0.23 eV at −1.", "Only its likeliest places and some random ones were calculated, so a lower one may have been missed.", "A guest that takes a host atom's site, and leaves that atom between the others, can count as this defect too, but the search often misses such forms. The values aren't compared with those of the two as separate defects, which may cost less.", "Only the nearest neighbours are listed, so longer bonds may be left out.", "Every value leaves out spin–orbit coupling, which in r²SCAN narrows the host's gap by 0.05 eV (3%).", "The host was relaxed with its symmetry kept. On a coarser k-mesh that both codes took, VASP's gap with the supercell's PAW files differs from our DFT code's in HSE06 by +0.003 eV (+0.1%), and in DD-RSH-CAM by +0.011 eV (+0.5%).", "DD-RSH-CAM's share of exact exchange comes from the electronic permittivity in r²SCAN, and wasn't made self-consistent. Fitted to the screening in the random-phase approximation on r²SCAN's bands, its inverse range is 1.22 Å⁻¹.", "The search can still miss a lower structure. In 91 settled defects of a random sample, twelve further random starting structures at each charge that they held lowered the least energy at some Fermi level by over 0.1 eV in 11, in r²SCAN's first supercell. The median of those falls was 0.4 eV (17% of the gap), and the largest 1.9 eV. Counting unstable charges too, 27 of 424 states fell by over 0.1 eV. This record's search had one more round than was tested there, and how often that still misses a structure wasn't measured.", "At a charge of +3, +2, +1 and −1, the search's last stage replaced its earlier state, for a gain of under 0.5 eV. That earlier state could still be the lower in a larger supercell or a hybrid.", "To scale any error here, 0.1 eV is 4.4% of this crystal's gap in HSE06. The tests and other runs of ours that the methods' notes cite mostly used earlier builds of the programs."], "on r²SCAN": ["Aligned by the mean electrostatic potential, HSE06's valence-band top lies 0.27 eV below r²SCAN's, and its conduction-band bottom 0.08 eV above r²SCAN's, whose gap is 1.92 eV with the supercell's settings. Unless it is said below, a deep level stays put while those edges move, so its depth changes by that edge's shift.", "With r²SCAN, VASP also relaxed the states that are stable or nearly so in a larger supercell, of 96 atoms whose images lie 13.9 Å apart, and corrected them likewise. That changed their energies by −0.02 eV at +2, +0.04 eV at +1, +0.04 eV at 0, +0.06 eV at −1 and +0.01 eV at −2. The results include those changes, while the structures and the relaxation that follows a capture are the first cell's. Any other charge takes the change of the nearest one that was repeated. Counting from the valence-band top, the first cell alone gave (+2/+1) at 0.13 eV; (+1/0) at 1.06 eV; (0/−1) at 1.42 eV.", "At a charge of +2, it has 2 P at 1.75 to 1.77 Å and 1 Al at 1.91 Å, and one Al atom has moved 0.9 Å away from it. At a charge of +1, with one unpaired electron and 62% of the atoms' spin on one C, it has 2 P at 1.78 Å and 1 Al at 1.89 Å, and one Al atom has moved 0.8 Å away from it. At a charge of 0, with two unpaired electrons and 67% of the atoms' spin on one C and one P, it has 1 P at 1.71 Å and 2 Al at 1.94 to 2.00 Å, and one P atom has moved 0.9 Å away from it. At a charge of −1, with one unpaired electron and 62% of the atoms' spin on one C, it has 1 P at 1.78 Å and 2 Al at 1.91 to 1.99 Å, and one P atom has moved 0.9 Å away from it.", "At a charge of −2 it or the atoms near it can rearrange, but the best such structure that was found misses being stable by 0.12 eV where it comes nearest: it has 1 P at 1.82 Å, 1 Al at 1.97 Å and 2 In at 2.17 to 2.20 Å, and one P atom has moved 1.3 Å away from it.", "Its luminescence isn't settled, since in one parabola the forces would account for under half of the relaxation within the cell (as where a bond forms or breaks, or more rarely where one k-point sets the two states' unlike orientations apart in energy). The atoms then move, by 13.7 amu^½ Å in mass-weighted distance. Any error in HSE06's gap passes into these energies.", "The spin isn't settled, since in the first supercell, with no unpaired electrons the charge of 0 lies only about 0.11 eV higher than with two. That near the valence-band top, and at so high a charge, (+2/+1) may not lie in the gap at all, given the error of the correction for the cell's size.", "With the Fermi level at the valence-band top, the formation energy is 4.11 eV at a charge of +4. By these runs that charge is never stable, and in a larger cell the defect may not keep it.", "At a charge of +3, where it isn't stable, the last carriers may be the band's own, which only so small a cell holds near the defect. The size correction reaches 1.5 eV in the first supercell, so the energy at a charge of +3 is less sure. The level (+2/+1) lies inside r²SCAN's own valence band, and would leave the gap if it moved with that edge to HSE06's.", "The chemical potentials rest on energies at 0 K in r²SCAN, by our DFT code, of the elements, the host and any competing phases, each relaxed within its symmetry and searched for lower magnetic states in small cells. Those phases were picked from lists of known and predicted crystals by earlier calculations and learned potentials' estimates, so one may have been missed. Unmeasured cells that seem to be only the host with a little of the guest weren't counted."], "on HSE06": ["Our DFT code then relaxed the perfect cell and ten of the defect's structures in HSE06, on the same lattice. The perfect cell's atoms hardly moved. The valence-band top and the gap of 2.27 eV are HSE06's by our DFT code for the crystal's own cell, whose atoms were relaxed likewise, but on a k-mesh and with its symmetry kept. That hardly changed the gap.", "At each structure's end our DFT code searched for a lower electronic state, with the net spin free. The atoms were held in that search, so it can miss a state that is lower only once they have moved. For the states that count it found none more than 0.03 eV lower.", "At a charge of 0 the defect was also relaxed from the structure and spin that it has in DD-RSH-CAM, which gave no clearly lower state that it holds tightly.", "With r²SCAN, VASP also relaxed the states that are stable or nearly so in a larger supercell, of 96 atoms whose images lie 13.9 Å apart, and corrected them likewise. That changed their energies by −0.02 eV at +2, +0.04 eV at +1, +0.04 eV at 0, +0.06 eV at −1 and +0.01 eV at −2. HSE06 wasn't run in that cell, and its energies at those charges are given the same changes. Any other charge takes the change of the nearest one that was repeated.", "Counting from the valence-band top, the study from r²SCAN's energies, in the same gap, has (+2/+1) at 0.18 eV; (+1/0) at 1.06 eV; (0/−1) at 1.45 eV.", "At a charge of +2, it has 2 P at 1.76 Å and 1 Al at 1.91 Å, and one Al atom has moved 0.9 Å away from it. At a charge of +1, with one unpaired electron and 45% of the atoms' spin on one C, it has 2 P at 1.78 Å and 1 Al at 1.89 Å, and one Al atom has moved 0.8 Å away from it. At a charge of 0, with two unpaired electrons and 61% of the atoms' spin on one C and one P, it has 1 P at 1.70 Å and 2 Al at 1.95 to 2.01 Å, and one P atom has moved 0.9 Å away from it. At a charge of −1, with one unpaired electron and 52% of the atoms' spin on one C, it has 1 P at 1.77 Å and 2 Al at 1.91 to 1.98 Å, and one P atom has moved 0.9 Å away from it.", "At a charge of −2 it can rearrange, but the best such structure that was found misses being stable by 0.01 eV where it comes nearest: it has 1 P at 1.83 Å, 1 Al at 1.97 Å and 2 In at 2.16 to 2.19 Å, and one P atom has moved 1.3 Å away from it.", "The defect's own relaxation in HSE06 gained 0.03 eV at +4, 0.02 eV at +3, 0.01 eV at +2, 0.01 eV at +1, 0.01 eV at 0, 0.01 eV at −1 and 0.01 eV at −2.", "Its luminescence isn't settled, since in one parabola the forces would account for under half of the relaxation within the cell (as where a bond forms or breaks, or more rarely where one k-point sets the two states' unlike orientations apart in energy). The atoms then move, by 13.6 amu^½ Å in mass-weighted distance. Any error in HSE06's gap passes into these energies. The two charges' structures weren't found in matching places and orientations, and copies that are alike in the crystal can differ in energy in this supercell at its one k-point. So the final state was relaxed again from its copy nearest the initial structure, and ended 0.07 eV higher.", "That near the valence-band top, and at so high a charge, (+2/+1) may not lie in the gap at all, given the error of the correction for the cell's size.", "The search can miss holes that are trapped on separate anions, and the hybrid was given a further start for them only where its notes say so, on one choice of atoms. So a state with several holes may lie lower than any here, by some tenths of an eV or more, which would move or add levels on the valence band's side."], "on DD-RSH-CAM": ["Our DFT code then relaxed the perfect cell and nine of the defect's structures in DD-RSH-CAM, on the same lattice. The perfect cell's atoms moved by up to 0.01 Å, which gained 0.00 eV, and the defect's structures were given the same moves beforehand. The valence-band top and the gap of 2.38 eV are DD-RSH-CAM's by our DFT code for the crystal's own cell, whose atoms were relaxed likewise, but on a k-mesh and with its symmetry kept. That hardly changed the gap. DD-RSH-CAM's share of exact exchange falls from 100% at short range to 12% at long range, which is the inverse of the crystal's electronic permittivity, and is half way between at 0.4 Å.", "At each structure's end our DFT code searched for a lower electronic state, with the net spin free. The atoms were held in that search, so it can miss a state that is lower only once they have moved. For the states that count it found none more than 0.03 eV lower.", "With r²SCAN, VASP also relaxed the states that are stable or nearly so in a larger supercell, of 96 atoms whose images lie 13.9 Å apart, and corrected them likewise. That changed their energies by −0.02 eV at +2, +0.04 eV at +1, +0.04 eV at 0, +0.06 eV at −1 and +0.01 eV at −2. DD-RSH-CAM wasn't run in that cell, and its energies at those charges are given the same changes. Any other charge takes the change of the nearest one that was repeated.", "Counting from the valence-band top, the study from r²SCAN's energies, in HSE06's gap of 2.3 eV, has (+2/+1) at 0.18 eV; (+1/0) at 1.06 eV; (0/−1) at 1.45 eV.", "At a charge of +2, it has 2 P at 1.76 Å and 1 Al at 1.91 Å, and one Al atom has moved 0.9 Å away from it. At a charge of +1, with one unpaired electron and 46% of the atoms' spin on one C, it has 2 P at 1.78 Å and 1 Al at 1.89 Å, and one Al atom has moved 0.8 Å away from it. At a charge of 0, it has 1 P at 1.71 Å and 1 Al at 2.02 Å, and one P atom has moved 1.2 Å away from it. At a charge of −1, with one unpaired electron and 53% of the atoms' spin on one C, it has 1 P at 1.77 Å and 2 Al at 1.90 to 1.98 Å, and one P atom has moved 0.9 Å away from it. At a charge of −2, it has 1 P at 1.83 Å, 1 Al at 1.97 Å and 2 In at 2.16 to 2.19 Å, and one P atom has moved 1.3 Å away from it.", "The defect's own relaxation in DD-RSH-CAM gained 0.02 eV at +4, 0.01 eV at +3, 0.01 eV at +2, 0.01 eV at +1, 0.01 eV at 0, 0.01 eV at −1 and 0.01 eV at −2.", "The atoms then rearrange, by 13.1 amu^½ Å in mass-weighted distance, and give 1.01 eV to phonons, so the emission peaks at 0.20 eV. Of that relaxation, 0.05 eV is the correction for the cell's size, mostly for the ions' polarisation beyond it. The motion and its forces are only those within the cell. An atom moves by 1.5 Å or more, even to the nearest copy of the final structure. Any error in DD-RSH-CAM's gap passes into these energies. So this capture's relaxation probably includes a step from one well to another, which one pair of parabolas doesn't describe, and no phonon energy, Huang–Rhys factor, barrier or width is given. By these energies so much of what the capture frees goes to phonons that it would hardly give light, so its peak is only for information. This hybrid's light, as it's calculated here, wasn't checked against measurement.", "That near the valence-band top, and at so high a charge, (+2/+1) may not lie in the gap at all, given the error of the correction for the cell's size. That near the conduction-band bottom, and at so high a charge, (−1/−2) may not lie in the gap at all, given the error of the correction for the cell's size."]}, "run_times": ["HSE06 single point, with a search for lower states, in our DFT code, 2 runs (48 to 49 atoms): 112 to 293 s each on 8 vCPUs (AMD EPYC).", "HSE06 relaxation, with a search for lower states, in our DFT code, 12 runs (48 to 49 atoms): 133 to 741 s each on 8 vCPUs (AMD EPYC, Intel Xeon).", "HSE06 band edges of the host in our DFT code, 2 runs (4 atoms): 9 to 10 s each on 16 vCPUs (Intel Xeon).", "HSE06 relaxation of the host's own cell in our DFT code (4 atoms): 10 s on 8 vCPUs (Intel Xeon).", "DD-RSH-CAM single point, with a search for lower states, in our DFT code, 2 runs (48 to 49 atoms): 168 to 258 s each on 8 vCPUs (AMD EPYC).", "DD-RSH-CAM relaxation, with a search for lower states, in our DFT code, 11 runs (48 to 49 atoms): 78 to 1,159 s each on 8 vCPUs (AMD EPYC, Intel Xeon).", "DD-RSH-CAM band edges of the host in our DFT code, 2 runs (4 atoms): 7 to 12 s each on 16 vCPUs (AMD EPYC, Intel Xeon).", "DD-RSH-CAM relaxation of the host's own cell in our DFT code (4 atoms): 28 s on 8 vCPUs (Intel Xeon).", "HSE06 single point of a reference in our DFT code (4 atoms): 16 s on 8 vCPUs (AMD EPYC).", "r²SCAN single point, with a search for lower states, in our DFT code, 5 runs (48 to 49 atoms): 43 to 123 s each on 8 vCPUs (AMD EPYC, Intel Xeon).", "r²SCAN single point of a reference in our DFT code (4 atoms): 4 s on 8 vCPUs (AMD EPYC).", "G₀W₀ of the host in our DFT code (4 atoms): 6 s on 16 vCPUs (AMD EPYC).", "G₀W₀ of a doped supercell in our DFT code (49 atoms): 33 s on 16 vCPUs (AMD EPYC)."]}